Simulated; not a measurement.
{"formula": "YCuZrS4", "space_group": "Imma", "property": "Bader charges", "method": {"name": "r²SCAN, with Bader's analysis of the density", "program": "our DFT code", "known_error": "In our tests on over 100 crystals, our DFT code's and VASP's mean charges of an element differed by 0.01 e in the median, and by about 0.3 e at most, in perchlorates, where our DFT code's match a calculation with all the electrons."}, "notes": ["A Bader charge is not an oxidation state: in a salt it's usually smaller, and in an alloy it also counts how the atoms share the space.", "Our own script averages the atoms' charges, and gives any maximum of the density on a bond between two like atoms of a non-metal or metalloid to those atoms.", "The remaining notes are on the crystal's structure and ground state.", "r²SCAN puts Cu's and Ag's filled d levels too high, so such a compound's gap is typically 0.6 to 1.1 eV too narrow, and can close."], "structure": {"cell": {"a": 7.468, "b": 7.609, "c": 10.706}, "sites": [["Y", "4a", 0, 0, 0], ["Cu", "4e", 0, 0.25, 0.6218], ["Zr", "4c", 0.25, 0.25, 0.25], ["S", "8h", 0, 0.0113, 0.2548], ["S", "8i", 0.2446, 0.25, 0.4891]], "relaxed_in": "r²SCAN", "starting_structure": "a calculated one from the Alexandria database"}, "values": {"mean_charges_e": {"Y": 2.0, "Cu": 0.63, "Zr": 2.17, "S": -1.2}, "mean_basin_volumes_Å3": {"Y": 14.0, "Cu": 15.0, "Zr": 12.7, "S": 27.6}}, "ground_state": {"method": "r²SCAN", "program": "our DFT code", "energy_above_hull_meV_per_atom": 8, "magnetic_order": "none"}, "run_times": {"this_property": ["Our DFT code, r²SCAN single point with Bader charges (14 atoms, 5×5×5 k-mesh): 19 s on 4 vCPUs (AMD EPYC)."]}}